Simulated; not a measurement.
{"fragment": "RuH2(PF3)4", "formula": "RuP4H2F12", "face": "RuAl(100)", "about": "Part of a network of reactions for the thermal atomic layer deposition of RuAl on itself. The slab was cut from the crystal at rev-vdW-DF2's lattice (a = 2.993 Å), and is 8.8 Å thick, with its lowest 57% of atoms held and Al outermost. In rev-vdW-DF2 it had the lowest surface energy of 8 endings of 5 low-index faces that aren't polar, each in its smallest cell, at chemical potentials midway between those of the film's equilibria with its two neighbouring solids. In rev-vdW-DF2's tests of this slab with Cl, CO and an adatom, a finer k-mesh than the energies' moved an energy of adsorption by up to 0.02 eV (0.9%), a wider cell (where the site was the same) by 0.02 eV (0.9%), and more held layers by 0.02 eV (1.2%), where the percentages are of those energies' mean size.", "method": "Plane-wave PAW DFT. rev-vdW-DF2 made the structures and vibrations, from starts that learned potentials proposed, and r²SCAN+rVV10, optB88-vdW and RPBE are single points on those structures. optB88-vdW is close kin to rev-vdW-DF2, so their agreement shows little, and RPBE has no dispersion, so it binds large fragments too weakly. A star marks what is adsorbed. Each fragment is alone in its cell on a clean face, where a film that grows is crowded and rough. Energies are electronic, with no zero-point energy unless they say so. The slab is Al72Ru54, with its lowest 72 atoms held, in a cell of 1.61 nm² by 30 Å, with a dipole correction. Its k-mesh is 2×2 shifted for structures and 3×3 for energies, which are extrapolated from a Gaussian smearing of 0.2 eV. Each energy had a search for lower electronic states. rev-vdW-DF2's also tested for a magnet, and the other methods have spin only where it found one. Free molecules and solids were relaxed in rev-vdW-DF2 too, in cells and meshes of their own, and each method has one cutoff for them and the slab. Atoms count as bonded within 1.22 times the sum of their covalent radii plus 0.1 Å, and hollows of different stacking aren't told apart. Wavenumbers are with the slab held still, so by the reduced mass the stretch of a bond to one of its atoms is too low, by up to about half where that atom is much the lighter.", "search": "The learned potential PET-MAD relaxed 112 starts, which were made by bringing the free molecule down onto the face, so a form that lies behind a barrier isn't among them. It then tried 96 changes to the lowest. Another learned potential relaxed 144 more starts. DFT relaxed 4 of the proposed structures. Its metal stayed off the slab. ", "known_errors": ["Against 9 binding energies of H, O and small molecules on Ru, Rh and Ir, derived from measurements, the mean absolute error was 0.33 eV (29% of the mean size) in rev-vdW-DF2, 0.49 (43%) in r²SCAN+rVV10, 0.33 (29%) in optB88-vdW and 0.29 (25%) in RPBE. In rev-vdW-DF2, all of them were too strong. RPBE's error is mostly that of NH₃ and two alkanes, which it binds too weakly or not at all. In rev-vdW-DF2, 7 differences between them of over 0.2 eV (0.61 on average) were 25% off, and 100% had the right sign. So rev-vdW-DF2 missed our pass mark (0.2 eV and 25%, with differences under 50% off and 85% right in sign). Trends between faces are barely tested. No measured case had a halogen, a precursor or a large ligand, or was on Mo or a compound.", "In all 26 whole reactions that were checked against tabulated enthalpies (of metal halides, carbonyls and RuO₄), all four methods put the way from the gaseous precursor to the film too far uphill, by a mean 1.6 to 1.9 eV a molecule (47% to 57% of the mean size). Their spread doesn't show this error, and how it's shared among the steps is unknown.", "A random 75 early fragments were searched again, about three times as hard and from another seed. In rev-vdW-DF2 that found a state over 0.1 eV lower (3% of a mean formation energy) in 6 of them, by at most 0.8 eV. The larger ones among them had had about 50 to 65 starts on PET-MAD, where later ones have 112."], "adsorption_energy_eV": {"reaction": "RuH2(PF3)4(g) → RuH2(PF3)4*", "rev-vdW-DF2": -0.64, "r²SCAN+rVV10": -0.71, "optB88-vdW": -0.83, "RPBE": 0.33, "range": "1.16 eV, 185% of their mean size (0.19 eV without RPBE)", "signs": "differ, but only by RPBE's"}, "formation_energy_eV": {"reaction": "Ru(solid) + 12 HF(g) + 4 PH3(g) → RuH2(PF3)4* + 11 H2(g)", "rev-vdW-DF2": -8.37, "r²SCAN+rVV10": -9.48, "optB88-vdW": -9.09, "RPBE": -5.39, "range": "4.09 eV, 51% of their mean size (1.11 eV without RPBE)", "signs": "agree"}, "desorption": {"about": "Whole, by detailed balance with an ideal gas, assuming that every collision sticks with no barrier, on 15 sites a nm². It may react sooner. The adsorbate's atoms vibrate harmonically on a rigid slab, with imaginary modes and those under 50 cm⁻¹ raised to that, which understates the entropy of what is loosely bound.", "°C": [200, 300, 400], "rev-vdW-DF2_zero_point_change_on_adsorbing_eV": -0.05, "free_energy_of_adsorption_at_10_Pa_eV": {"rev-vdW-DF2": [0.71, 0.99, 1.26], "r²SCAN+rVV10": [0.65, 0.93, 1.2], "optB88-vdW": [0.53, 0.81, 1.08]}, "log10_rate_constant_per_s": {"rev-vdW-DF2": [11.2, 12.2, 13.0], "r²SCAN+rVV10": [10.5, 11.7, 12.5], "optB88-vdW": [9.2, 10.6, 11.6], "range": [2.0, 1.6, 1.4]}, "unbound_at_this_structure_or_too_weakly_bound_for_a_rate_in": ["RPBE"]}, "in_rev-vdW-DF2": {"bonded": "no bond to the slab", "bonds_to_the_slab_Å": "none, and the nearest contact is 2.31 Å", "own_bonds_Å": {"Ru1–P3": 2.24, "F2–P3": 1.58, "P3–F4": 1.58, "P3–F5": 1.58, "Ru1–P7": 2.24, "F6–P7": 1.57, "P7–F8": 1.58, "P7–F9": 1.58, "Ru1–P11": 2.26, "F10–P11": 1.58, "P11–F12": 1.58, "P11–F13": 1.58, "Ru1–P15": 2.26, "F14–P15": 1.58, "P15–F16": 1.57, "P15–F17": 1.58, "Ru1–H18": 1.72, "Ru1–H19": 1.65}, "bader_charge_e": -0.33, "bader_charges_e": {"Ru1": 0.15, "F2": -0.79, "P3": 2.41, "F4": -0.83, "F5": -0.81, "F6": -0.82, "P7": 2.42, "F8": -0.79, "F9": -0.81, "F10": -0.79, "P11": 2.36, "F12": -0.81, "F13": -0.82, "F14": -0.79, "P15": 2.4, "F16": -0.79, "F17": -0.79}, "work_function_eV": {"clean": 3.39, "with_it": 3.38}, "largest_move_of_a_slab_atom_Å": 0.08, "wavenumbers_cm-1": "12 14 18 25 26 28 34 40 42 45 55 67 70 72 77 164 166 177 201 203 205 206 206 210 277 280 284 334 335 347 352 354 359 363 371 473 475 480 502 557 600 671 688 787 795 801 808 816 819 828 835 836 845 849 867 1385 1905", "structure_Å": "Ru1 0.00 0.00 4.10; F2 2.65 1.68 5.07; P3 1.99 0.98 3.83; F4 2.09 2.20 2.83; F5 3.26 0.18 3.33; F6 -2.96 0.99 3.07; P7 -2.23 -0.14 3.88; F8 -3.12 -0.08 5.18; F9 -2.91 -1.39 3.20; F10 0.94 -3.02 5.19; P11 0.58 -2.18 3.90; F12 -0.43 -3.21 3.25; F13 1.86 -2.56 3.05; F14 -0.91 -0.96 7.15; P15 0.03 0.04 6.36; F16 -0.36 1.36 7.12; F17 1.38 -0.27 7.12; H18 -0.07 0.09 2.38; H19 -0.40 1.60 4.06"}, "doubts": ["Some of these results are doubtful; see the notes after them."], "notes_on_the_results": {"doubts": ["In DFT 3 of its 4 starts didn't stay whole, and the lowest of those became RuH2(PF2)2(PF3)2* + 2 F*, so this minimum may be a high and short-lived one, whose energy is no guide to how strongly the face binds it."]}, "run_times": ["a search for a fragment's poses with the learned potential PET-MAD (145 atoms): 1,086 s on 16 vCPUs (AMD EPYC).", "relaxations with a learned potential, and not DFT (145 atoms): 34 s on one shared H100.", "rev-vdW-DF2 relaxation of a slab, 5 runs (126 to 145 atoms): 84 to 2,830 s each on 16 vCPUs (AMD EPYC, Intel Xeon).", "rev-vdW-DF2 single point on a slab, with a search for lower electronic states, 3 runs (126 to 145 atoms): 59 to 556 s each on 16 vCPUs (AMD EPYC).", "r²SCAN+rVV10 single point on a slab, with a search for lower electronic states, 2 runs (126 to 145 atoms): 273 to 286 s each on 16 vCPUs (AMD EPYC).", "optB88-vdW single point on a slab, with a search for lower electronic states, 2 runs (126 to 145 atoms): 100 to 307 s each on 16 vCPUs (AMD EPYC, Intel Xeon).", "RPBE single point on a slab, with a search for lower electronic states, 2 runs (126 to 145 atoms): 68 to 149 s each on 16 vCPUs (AMD EPYC).", "rev-vdW-DF2 force constants of an adsorbate by finite differences in the DFT code, 4 runs (145 atoms): 770 to 1,738 s each on 16 vCPUs (AMD EPYC)."]}